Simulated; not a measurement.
{"formula": "CuCNH2S2", "space_group": "P2_12_12_1", "property": "band gap", "method": {"name": "HSE06, without phonons or spin–orbit coupling, but for the values that name the coupling", "program": "dft", "known_error": "In our tests on 80 compounds of Cu or Ag, HSE06 missed the measured gap by 0.35 eV on average, and was usually too narrow."}, "notes": ["HSE06's band edges were sought on its k-mesh, at points where the ground state's bands lie at or near their edges, and where its own levels pointed to a narrower gap. So a place that symmetry doesn't fix is usually taken from those bands, and is only rough.", "Coordinates of k are in the reciprocal axes of the conventional cell."], "structure": {"cell": {"a": 5.922, "b": 6.651, "c": 9.5}, "sites": [["Cu", "4a", 0.0876, 0.2397, 0.1295], ["C", "4a", 0.0841, 0.0665, 0.7953], ["N", "4a", 0.0013, 0.0905, 0.6674], ["H", "4a", 0.0951, 0.0618, 0.5801], ["H", "4a", 0.1578, 0.6436, 0.846], ["S", "4a", 0.0889, 0.6066, 0.5619], ["S", "4a", 0.14, 0.0183, 0.3152]], "relaxed_in": "r²SCAN", "starting_structure": "a calculated one from the Materials Project"}, "values": {"band_gap_eV": 2.74, "gap_type": "indirect", "valence_top_at": "Γ", "conduction_bottom_at": "near k = (0.31, 0, 0.01)", "least_direct_gap_eV": 2.84, "least_direct_gap_at": "near k = (0.36, 0.06, 0)", "band_gap_with_spin_orbit_eV": 2.73}, "ground_state": {"method": "r²SCAN", "program": "dft", "energy_above_hull_meV_per_atom": 93, "band_gap_eV": 1.8, "magnetic_order": "none"}, "notes_on_the_results": {"notes": ["The gap with spin–orbit coupling is HSE06's, less the 0.01 eV that the coupling takes from the gap in r²SCAN on this structure."]}, "run_times": {"this_property": ["HSE06 single point with band energies (28 atoms, 24 k-points, bands at 7 k-points): 70 s on 16 vCPUs (AMD EPYC).", "r²SCAN+SOC single point with band energies (28 atoms, 24 k-points, with a search for the band edges over many further k-points): 96 s on 16 vCPUs (AMD EPYC).", "Together these used 44 vCPU-minutes.", "Of these, the runs added for a study of the band edges with spin–orbit coupling (methods run: r²SCAN+SOC) used 26 vCPU-minutes.", "A calculation may also rest on runs that weren't added for it."]}}